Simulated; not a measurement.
{"formula": "TiNb3O6", "space_group": "R-3", "property": "point defect", "of": {"defect": "N on O's site", "site": ["O", "18f", 0.0273, 0.2068, 0.6731]}, "method": {"name": "HSE06 supercell at one k-point, with the atoms held where r²SCAN left them after a search in PBEsol, and corrected for its size", "program": "VASP 6.6.1, with our DFT code for the band gap and the permittivities, and pydefect 0.10.1 for the correction", "known_error": "Only two deep acceptors' levels were checked, which were 0.06 and 0.13 eV deeper than measured."}, "notes": ["Only the nearest neighbours are listed, so longer bonds may be left out."], "caution": "Some of these results are doubtful; see the notes after them.", "values": {"host_band_gap_eV": 1.36, "stable_charges": [0, -1], "transition_levels": [{"charges": "0/-1", "above_valence_band_eV": null, "below_conduction_band_eV": null}]}, "structure": {"cell": {"a": 7.924, "c": 14.418}, "sites": [["Ti", "6c", 0, 0, 0.2264], ["Nb", "18f", 0.0215, 0.2172, 0.4222], ["O", "18f", 0.0273, 0.2068, 0.6731], ["O", "18f", 0.0759, 0.237, 0.1664]], "relaxed_in": "r²SCAN", "starting_structure": "a calculated one from the Materials Project"}, "ground_state": {"method": "r²SCAN", "program": "our DFT code", "energy_above_hull_meV_per_atom": 0, "magnetic_order": "none"}, "notes_on_the_results": {"notes": ["Charges from +1 to −1 were calculated, in a supercell of 80 atoms whose images lie 10.3 Å apart. There, at one mean-value k-point, away from Γ, VASP relaxed seven defect structures with PBEsol, and then, with r²SCAN, the best at each charge that the defect held. A relaxation stops, often at its first step in the second functional, once it is predicted to gain under 4 meV more in the first or 8 meV in the second, and that gain is counted. One that runs out of steps may have up to 50 meV left. The size correction (after Kumagai and Oba) uses a static permittivity of 17 to 25 by axis. Of two sites it is on the one that is lowest at a charge of −1, by 0.24 eV in PBEsol. Its other charges were started only there, and on another site its levels may differ.", "VASP then ran HSE06 on three of the defect's structures and on the perfect cell, with the atoms held. Those are the states that were stable in r²SCAN or might become so, and the hybrid hasn't tested any other charge. The valence-band top is the perfect cell's highest level, moved by r²SCAN's step from its k-point to the true top, and the gap of 1.4 eV is HSE06's by our DFT code.", "A carrier is widely spread in the hybrid. In so small a cell its exchange with itself and the size correction then make its level too deep, so that isn't settled. In our tests such acceptors came out 0.15 to 0.35 eV deeper than measured.", "A charge of +1 isn't counted, since its last carriers are probably the band's own, which only so small a cell holds near the defect.", "As the Fermi level rises through the gap, the defect's charge seems to go from +1 to 0, then −1. (+1/0) isn't settled, and came out 0.09 eV above the valence-band top and 1.27 eV below the conduction-band bottom. (0/−1) isn't settled, and came out 0.30 eV above the valence-band top and 1.06 eV below the conduction-band bottom.", "Counting from the valence-band top, the study from r²SCAN's energies, in the same gap, has (0/−1) at 0.11 eV.", "At a charge of −1, it has 1 Ti at 2.00 Å and 3 Nb at 2.04 to 2.17 Å, where O had 3 Nb at 2.07 to 2.21 Å and 1 Ti at 2.12 Å. At a charge of 0, with one unpaired electron and 69% of the atoms' spin on six Nb, it has 1 Ti at 2.02 Å and 3 Nb at 2.03 to 2.14 Å, where O had 3 Nb at 2.07 to 2.21 Å and 1 Ti at 2.12 Å. At a charge of +1, it has 3 Nb at 2.01 to 2.14 Å and 1 Ti at 2.06 Å, where O had 3 Nb at 2.07 to 2.21 Å and 1 Ti at 2.12 Å.", "At a charge of +1 and 0 a carrier has a wide orbital, which in so small a cell gains up to 0.13 eV too much by exchange with itself, so it may be bound that much less.", "The remaining notes are on the crystal's structure and ground state.", "At its size, the gap in r²SCAN is typically 20 to 40% too narrow, by our tests, and can be under half the real one."]}, "run_times": {"this_property": ["Our DFT code, r²SCAN single point (20 atoms, 50 k-points): 8 s on 4 vCPUs (AMD EPYC).", "Our DFT code, HSE06 single point (20 atoms, 4×4×4 k-mesh): 51 s on 16 vCPUs (AMD EPYC).", "Our DFT code, r²SCAN single point with band energies (20 atoms, 80 k-points, bands at 4 k-points): 9 s on 4 vCPUs (AMD EPYC).", "Our DFT code, r²SCAN DFPT Γ-point phonons, permittivity and Born charges with their ground state (20 atoms, 80 k-points, 80-point k-mesh for the density and further k-points of its own for the field's response): 44 s on 16 vCPUs (AMD EPYC).", "pydefect, finite-size charge corrections, 9 runs: 2 to 3 s each on 4 vCPUs, summing to 21 s.", "Its runs, timed or not, include those on the perfect crystal, and the semilocal search for the defect's structures."]}}